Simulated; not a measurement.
{"material": "amorphous Zn₅₈In₄₂ oxide", "family": "amorphous oxide semiconductors", "design": {"base": "In", "second": "Zn", "second_percent": 58, "third": null, "third_percent": 0, "fourth": null, "fourth_percent": 0}, "nominal_atomic_percent": {"In": 19.0, "O": 54.75, "Zn": 26.24}, "method": "One cell of this glass, which learned potentials quenched from the melt and DFT then relaxed. One cell's values scatter about the glass's. Springs kept the hot anions from pairing. So fast a quench leaves more disorder than a real glass has, and the composition may really crystallise or unmix. VASP then calculated the cells in r²SCAN+rVV10 at one k-point, without spin. A cell counts as relaxed if no force is over 0.15 eV/Å. A learned potential proposes how the ions follow a strain or a field, and directions in which it slides are pinned. That can leave one cell's modulus a fifth too high. The moduli are Voigt's averages, an upper bound. Neighbours are counted within 1.32 times the cation's usual distance to its three nearest anions, and their means are over the cations. The mean bond length averages each kind of bond's median. The formation energy is from the elements' crystals and molecules, whose runs had their own cutoff and k-meshes, with no correction. The electrons' responses are plain r²SCAN's. ε∞ is from our DFT code, by perturbation theory on a 3×3×3 mesh, with the cells as VASP had relaxed them. The ions' part of κ is VASP's, with Born charges from a finite field at one k-point. The spectrum is VASP's, of independent electrons on a 3×3×3 mesh, with the empty bands raised by HSE06's shift. Tauc's line is fitted where α is 30,000 to 200,000 per cm, and no gap is given where it ends well below the cells' lowest transitions. The index is at 633 nm, from our DFT code's ε∞, with that spectrum's dispersion.", "check_against_measurements": {"summary": "Against measurements on dense films and bulk glasses of oxides and oxynitrides, this method's mean error, and its root-mean-square error in a change, were: density 1% low and 5% (45 cases); Young's modulus 18% low and 21% (29 cases); index 1% high and 3% (34 cases); dielectric constant κ 3% low and 37% (76 cases); Tauc gap 13% low and 23% (31 cases, and 1 with no value). Over amorphous materials of all sorts, they were 1% high and 2% for 50 bond lengths, and 1% high and 13% for 53 coordination numbers. No formation energy or thermal conductivity was compared. Those cases had ε∞ from VASP's finite field at one k-point, so the index and κ with our DFT code's ε∞ haven't been compared with measurements.", "properties": {"density": {"bar": "met", "least_change_taken_as_resolved": "12%"}, "Young's modulus": {"bar": "missed, with an error in a change of 21% (23% among films), against a bar of 11% and 64% for predicting no change", "least_change_taken_as_resolved": "26%"}, "refractive index": {"bar": "missed, with an error in a change of 4.1% among films, against a bar of 3.5% and 19% for predicting no change", "least_change_taken_as_resolved": "7%"}, "dielectric constant κ": {"bar": "missed, with an error in a change of 37% (45% among films), against a bar of 15% and 90% for predicting no change", "least_change_taken_as_resolved": "57%"}, "mean bond length": {"bar": "missed, with an error in a change of 2.7% among films, against a bar of 2% and 22% for predicting no change", "least_change_taken_as_resolved": "4%"}, "mean coordination number": {"bar": "missed, with an error in a change of 13% (15% among films), against a bar of 10% and 69% for predicting no change", "least_change_taken_as_resolved": "17%"}}}, "atoms_in_the_cell": {"In": 20, "O": 57, "Zn": 27}, "density_g_per_cm3": 6.217, "youngs_modulus_gpa": 85.273, "mean_coordination": 4.638, "mean_bond_length_angstrom": 2.065, "formation_energy_ev_per_atom": -1.627, "static_dielectric_constant": 15.344, "refractive_index": 2.256, "bulk_modulus_gpa": 91.294, "shear_modulus_gpa": 31.716, "electronic_dielectric_constant": 4.59, "hse06_gap_between_levels_at_gamma_ev": 1.927, "failures": [], "structure_from_the_learned_potential": {"cubic_cell_side_angstrom": 11.024, "positions_angstrom": {"In": [[5.438, 0.434, 8.95], [8.901, 0.23, 8.323], [0.096, 2.871, 7.756], [9.811, 5.387, 6.22], [9.541, 3.806, 2.388], [7.733, 1.596, 0.128], [4.045, 2.362, 1.121], [0.37, 2.507, 10.685], [6.584, 4.692, 0.658], [4.171, 8.242, 8.761], [6.553, 8.206, 3.645], [7.549, 9.05, 10.764], [5.117, 2.913, 5.895], [9.013, 7.254, 1.64], [2.083, 3.391, 4.598], [0.065, 10.615, 5.81], [10.611, 10.369, 0.313], [7.181, 8.303, 7.188], [4.479, 6.415, 5.611], [1.455, 7.936, 0.022]], "O": [[1.862, 1.897, 8.311], [5.843, 7.057, 8.366], [1.075, 0.326, 4.071], [0.785, 5.837, 6.357], [9.093, 4.442, 4.532], [7.335, 1.633, 9.03], [7.963, 9.691, 4.549], [0.558, 3.38, 2.874], [5.708, 9.92, 10.516], [3.869, 1.092, 10.336], [8.352, 8.043, 9.086], [7.03, 6.853, 0.369], [9.183, 1.86, 3.402], [5.948, 2.732, 0.425], [3.524, 7.504, 10.515], [0.42, 2.932, 5.723], [8.729, 10.756, 10.493], [3.68, 4.477, 5.582], [5.721, 6.057, 3.837], [7.163, 10.371, 7.468], [3.549, 9.643, 4.456], [7.37, 3.988, 2.475], [9.046, 7.319, 6.603], [3.304, 3.644, 2.781], [0.603, 6.966, 9.179], [6.966, 0.619, 1.911], [8.41, 7.006, 3.639], [3.412, 4.873, 8.811], [10.408, 9.817, 7.759], [4.345, 10.018, 7.854], [10.352, 8.244, 0.375], [6.301, 4.382, 6.831], [9.216, 3.694, 7.272], [1.405, 9.935, 10.208], [4.611, 1.992, 7.749], [3.792, 0.479, 2.013], [10.545, 1.273, 9.109], [3.095, 7.44, 6.983], [1.86, 10.572, 6.851], [10.213, 10.417, 2.35], [1.505, 5.905, 0.668], [3.4, 1.794, 5.121], [0.216, 8.63, 4.772], [7.776, 8.958, 1.816], [2.478, 3.355, 0.082], [9.389, 0.838, 6.225], [9.476, 2.591, 0.613], [0.893, 0.968, 0.926], [2.007, 9.079, 1.743], [5.841, 8.025, 5.642], [2.967, 6.746, 3.991], [4.634, 5.467, 1.016], [9.59, 5.407, 0.968], [5.083, 8.643, 2.182], [6.896, 4.649, 9.561], [6.592, 1.758, 4.977], [0.292, 4.139, 9.409]], "Zn": [[5.392, 10.492, 1.432], [7.417, 5.237, 4.047], [5.255, 5.088, 8.289], [3.149, 5.357, 10.688], [8.388, 10.6, 2.807], [3.375, 9.421, 6.271], [7.491, 0.213, 5.683], [1.874, 5.938, 7.995], [3.089, 0.359, 3.857], [7.502, 3.397, 8.124], [10.872, 5.617, 10.532], [1.046, 10.941, 8.604], [5.084, 7.381, 0.728], [7.488, 6.407, 9.466], [10.239, 8.004, 8.324], [2.591, 10.959, 0.441], [0.776, 9.588, 3.114], [2.984, 1.137, 6.909], [1.533, 7.215, 5.253], [4.139, 5.375, 2.939], [9.334, 8.244, 4.859], [3.314, 8.421, 3.018], [3.311, 2.775, 9.222], [7.161, 2.123, 3.19], [9.53, 2.548, 5.217], [11.018, 1.302, 2.749], [1.723, 4.337, 1.723]]}}, "structure_relaxed_by_dft": {"cubic_cell_side_angstrom": 10.993, "positions_angstrom": {"In": [[5.429, 0.439, 8.925], [8.874, 0.233, 8.292], [0.102, 2.86, 7.721], [9.755, 5.375, 6.205], [9.507, 3.788, 2.391], [7.711, 1.606, 0.12], [4.029, 2.359, 1.111], [0.381, 2.505, 10.65], [6.571, 4.683, 0.653], [4.154, 8.254, 8.745], [6.516, 8.194, 3.646], [7.531, 9.028, 10.742], [5.093, 2.934, 5.883], [8.985, 7.241, 1.652], [2.065, 3.368, 4.598], [0.067, 10.614, 5.782], [10.579, 10.353, 0.304], [7.164, 8.274, 7.184], [4.457, 6.388, 5.597], [1.447, 7.91, 0.019]], "O": [[1.867, 1.882, 8.278], [5.82, 7.056, 8.376], [1.105, 0.304, 4.049], [0.775, 5.761, 6.331], [9.069, 4.423, 4.513], [7.314, 1.633, 8.997], [7.916, 9.667, 4.543], [0.552, 3.374, 2.884], [5.677, 9.868, 10.463], [3.859, 1.08, 10.305], [8.349, 8.034, 9.065], [7.02, 6.829, 0.378], [9.15, 1.83, 3.382], [5.926, 2.732, 0.393], [3.503, 7.481, 10.482], [0.412, 2.824, 5.692], [8.696, 10.74, 10.463], [3.633, 4.47, 5.589], [5.69, 6.044, 3.821], [7.117, 10.341, 7.469], [3.704, 9.633, 4.43], [7.335, 3.969, 2.468], [9.026, 7.299, 6.596], [3.297, 3.616, 2.783], [0.61, 6.942, 9.155], [6.935, 0.623, 1.89], [8.378, 6.987, 3.644], [3.405, 4.85, 8.779], [10.381, 9.798, 7.726], [4.308, 10.027, 7.823], [10.319, 8.226, 0.381], [6.28, 4.424, 6.782], [9.182, 3.669, 7.238], [1.404, 9.895, 10.169], [4.626, 2.014, 7.737], [3.794, 0.486, 2.008], [10.519, 1.27, 9.087], [3.08, 7.422, 6.963], [1.86, 10.523, 6.804], [10.185, 10.377, 2.342], [1.492, 5.894, 0.683], [3.409, 1.791, 5.118], [0.22, 8.608, 4.766], [7.746, 8.943, 1.824], [2.452, 3.347, 0.079], [9.333, 0.817, 6.204], [9.456, 2.596, 0.603], [0.9, 0.965, 0.925], [2.015, 9.066, 1.724], [5.834, 7.977, 5.646], [2.943, 6.731, 3.978], [4.615, 5.439, 0.998], [9.552, 5.392, 0.982], [5.07, 8.607, 2.165], [6.892, 4.637, 9.527], [6.577, 1.786, 4.979], [0.29, 4.136, 9.362]], "Zn": [[5.375, 10.447, 1.43], [7.383, 5.22, 4.041], [5.252, 5.095, 8.286], [3.128, 5.342, 10.652], [8.37, 10.598, 2.811], [3.378, 9.382, 6.224], [7.412, 0.203, 5.673], [1.868, 5.904, 7.967], [3.119, 0.356, 3.846], [7.464, 3.389, 8.084], [10.818, 5.597, 10.499], [1.066, 10.902, 8.568], [5.069, 7.357, 0.71], [7.488, 6.398, 9.442], [10.231, 7.984, 8.29], [2.589, 10.913, 0.444], [0.771, 9.544, 3.091], [3.011, 1.1, 6.901], [1.507, 7.171, 5.252], [4.122, 5.356, 2.918], [9.307, 8.234, 4.848], [3.307, 8.409, 3.017], [3.31, 2.773, 9.187], [7.119, 2.112, 3.178], [9.455, 2.528, 5.215], [0.017, 1.297, 2.749], [1.72, 4.332, 1.735]]}}, "run_times": ["r²SCAN response to a field in our DFT code, 4 runs (97 to 104 atoms): 32 to 43 s each on one H100."]}